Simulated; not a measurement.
{"formula": "Y4ZnGa3", "space_group": "Pmm2", "property": "orbital make-up of the electronic states", "method": {"name": "r²SCAN, with Löwdin's projections of the states", "program": "our DFT code", "known_error": "In our tests on 61 crystals, our DFT code and VASP agreed within 0.05 eV on a centre and 1 point on a share nine times in ten, but another choice of orbitals often changes a share by 10 to 60% of itself, and typically moves a centre by 0.1 eV, or by 0.3 for an early metal's d and 0.7 for a metal's p."}, "notes": ["Our DFT code projects the states on free atoms' orbitals, made orthogonal by Löwdin's method, and our own script averages over energy, so counts and shares are approximate.", "A shell's centre is the mean energy of the middle 80% of its filled states, over all its element's atoms, and its marks are the means around their 10% and 90% points. Its count includes its share of the bonds, so a formally empty shell has one too.", "In our tests against measurement (in arXiv:1505.05245 and arXiv:2007.11150), r²SCAN put the d states of Zn and Cd 1.6 to 3.2 eV too high.", "Energies are from the Fermi level, and states are counted down to −17 eV. A shell may have gaps between its marks, so its centre is a mean and needn't be a level. Weight in a distant band can pull a mark far out, and the centre too.", "Densities of states are of both spins, and are converged to about 5%, except beside narrow peaks and in dips. Those at the Fermi level are averaged over about 0.1 eV, so beside a steep edge they take in its tail.", "The rest of the states lies in shells that aren't named, such as most elements' outer s, or in no orbital, as between the atoms. Most metals' empty p shells aren't projected on, so their neighbours' counts and shares take in part of that weight.", "The d shell of Y is wide enough to take in part of the neighbours' states, so its weight in the filled states and at the Fermi level can be too high."], "caution": "The crystal's structure or ground state is in some doubt; see the notes after the results.", "values": {"filled_shells": {"Y 4d": {"electrons_per_atom": 2.0, "centre_eV": -1.47, "lower_mark_eV": -5.4, "upper_mark_eV": -0.2}, "Zn 3d": {"electrons_per_atom": 9.9, "centre_eV": -7.06, "lower_mark_eV": -7.3, "upper_mark_eV": -6.9}, "Ga 4s": {"electrons_per_atom": 1.1, "centre_eV": -6.17, "lower_mark_eV": -8.0, "upper_mark_eV": -3.1}, "Ga 4p": {"electrons_per_atom": 2.6, "centre_eV": -1.72, "lower_mark_eV": -5.2, "upper_mark_eV": -0.4}}, "states_at_the_fermi_level_per_eV_per_atom": 0.67, "mean_states_per_eV_per_atom_in_ranges_from_the_fermi_level": {"−1.5 to 0 eV": 0.85, "−0.3 to 0 eV": 0.8, "0 to 0.3 eV": 0.63, "0 to 1.5 eV": 0.61}, "shares_at_the_fermi_level_percent": {"Y 4d": 69, "Ga 4p": 20, "Ga 4s": 1, "the rest": 10}, "states_at_the_fermi_level_per_eV_per_atom_of_its_element": {"Y 4d": 0.93, "Zn 3d": 0.018, "Ga 4s": 0.009, "Ga 4p": 0.36}}, "structure": {"cell": {"a": 4.12, "b": 4.222, "c": 10.986}, "sites": [["Y", "1a", 0, 0, 0], ["Y", "1b", 0, 0.5, 0.499], ["Y", "1c", 0.5, 0, 0.2809], ["Y", "1d", 0.5, 0.5, 0.7822], ["Zn", "1a", 0, 0, 0.7117], ["Ga", "1b", 0, 0.5, 0.2131], ["Ga", "1c", 0.5, 0, 0.5639], ["Ga", "1d", 0.5, 0.5, 0.0684]], "relaxed_in": "r²SCAN", "starting_structure": "a calculated one from the Alexandria database"}, "ground_state": {"method": "r²SCAN", "program": "our DFT code", "energy_above_hull_meV_per_atom": 22, "magnetic_order": "ferromagnetic"}, "notes_on_the_results": {"notes": ["Within 1.5 eV of the Fermi level the density of states, per eV and atom and averaged over about 0.1 eV, is highest (1.27) at −0.45 eV. It stays above half of that from −1.13 to +0.13 eV. Within 1.5 eV of the Fermi level it is lowest (0.46) at the upper end of that range.", "The remaining notes are on the crystal's structure and ground state.", "Another structure of this formula, one from the Materials Project in space group Imm2, lies 8 meV per atom below the crystal.", "DFT often gives a metal weak moments that the real one lacks, so this one's may not be real."]}, "run_times": {"this_property": ["Our DFT code, r²SCAN single point with density of states (8 atoms, 324 k-points, 1,536-point k-mesh for the density of states, spin-polarised): 2.5 min on 16 vCPUs (Intel Xeon)."]}}